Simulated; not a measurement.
{"formula": "Li4TiIrO6", "space_group": "C2", "property": "effective masses", "method": {"name": "r²SCAN without spin–orbit coupling or phonons, as the bare bands' conductivity masses, averaged over each edge's carriers at 300 K", "program": "The DFT code and BoltzTraP2 26.3.1"}, "notes": ["A carrier's mass is the harmonic mean over directions.", "The distance to the next band is the least at one k-point, among the states within 0.1 eV of the edge.", "The masses are averaged over magnetic domains.", "A density-of-states mass is that of one band with both spins which would hold as many carriers.", "Spin–orbit coupling on its heavy atoms can change the masses markedly.", "The moments are held in their order, which a real crystal may have lost at 300 K. Another order, even of nearly the same energy, can halve or double a heavy mass.", "Coordinates of k are in the reciprocal axes of the conventional cell.", "The remaining notes are on the crystal's structure and ground state.", "The magnetic orders were compared without spin–orbit coupling, which is strong on Ir, and can change which is lowest.", "r²SCAN can choose the wrong magnetic order, or give one to a crystal that really has none."], "caution": "Some of these results are doubtful; see the notes after them.", "values": {"electron_mass_mₑ": 5.8, "electron_masses_by_direction_mₑ": {"along b": 5.2, "at 7° from [101]": 5.7, "at 8° from [10−1]": 6.7}, "electron_density_of_states_mass_mₑ": 5.5, "effective_density_of_conduction_states_at_300_K_per_cm3": 3.3e+20, "conduction_bottom_at": "near k = (0.54, 0.34, −0.37)", "distance_to_the_next_conduction_band_of_its_spin_eV": 1.84, "distance_to_the_conduction_bottom_of_the_other_spin_eV": 1.92, "hole_mass_mₑ": 3.7, "hole_masses_by_direction_mₑ": {"along b": 2.4, "at 3° from the normal to the bc plane": 3.6, "at 3° from c": 8.1}, "hole_density_of_states_mass_mₑ": 2.9, "effective_density_of_valence_states_at_300_K_per_cm3": 1.3e+20, "valence_top_at": "zone-boundary point k = (0.5, 0.5, 0)", "distance_to_the_next_valence_band_of_its_spin_eV": 0.26, "distance_to_the_valence_top_of_the_other_spin_eV": 0.18}, "structure": {"cell": {"a": 5.036, "b": 8.716, "c": 5.118, "beta": 109.04}, "sites": [["Li", "2a", 0, 0, 0], ["Li", "2a", 0, 0.3186, 0], ["Li", "2a", 0, 0.6568, 0], ["Li", "2b", 0, 0.1593, 0.5], ["Ti", "2b", 0, 0.8232, 0.5], ["Ir", "2b", 0, 0.4933, 0.5], ["O", "4c", 0.2347, 0.6627, 0.7395], ["O", "4c", 0.243, 0.8292, 0.2682], ["O", "4c", 0.2479, 0.9845, 0.7317]], "relaxed_in": "r²SCAN", "starting_structure": "a calculated one from the Open Quantum Materials Database"}, "ground_state": {"method": "r²SCAN", "program": "dft", "energy_above_hull_meV_per_atom": 27, "magnetic_order": "ferromagnetic", "kind_of_order_is_decided_in_this_method": false}, "notes_on_the_results": {"notes": ["HSE06 puts the conduction bottom at zone-boundary point k = (0.5, 0.5, −0.5), so the electrons' masses may differ from these.", "The gap of these bands, 0.26 eV, is well under HSE06's, 1.47, but HSE06 can overstate the gaps of such compounds, so either may be the nearer.", "The real crystal may be a metal, without these band edges.", "The remaining notes are on the crystal's structure and ground state.", "The magnetic order is undecided, since an order that lay near or below parallel spins in rougher runs has no final run on this structure.", "A distortion to a lower symmetry strains the crystal by up to 0.4% and shifts atoms by up to 0.06 Å, which is averaged out in the structure that is given.", "Without a U, the gap in r²SCAN of a compound with moments on an open d shell can be several times too narrow."], "on_the_method": {"known_error": "We have no test on magnets or on bands as narrow as its electrons' and holes', whose masses depend strongly on the functional, and whose real carriers often hop as small polarons."}}, "run_times": {"this_property": ["r²SCAN single point with band energies, 5 runs (12 atoms, 392 k-points, spin-polarised): from 15 s (bands at 253 k-points) to 60 s (bands at 320 k-points) on 16 vCPUs, summing to 2.2 min.", "BoltzTraP2, band interpolation and Boltzmann transport (12 atoms, 4 bands, 505 irreducible k-points): 6 s on 4 vCPUs (AMD EPYC).", "Together these used 36 vCPU-minutes."]}}